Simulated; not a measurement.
{"material": "amorphous In₄₅Ga₂₈Ge₂₇ oxide", "family": "amorphous oxide semiconductors", "design": {"base": "In", "second": "Ge", "second_percent": 27, "third": "Ga", "third_percent": 28, "fourth": null, "fourth_percent": 0}, "nominal_atomic_percent": {"Ga": 10.63, "Ge": 10.25, "In": 17.08, "O": 62.05}, "method": "One cell of this glass, which learned potentials quenched from the melt and DFT then relaxed. One cell's values scatter about the glass's. Springs kept the hot anions from pairing. So fast a quench leaves more disorder than a real glass has, and the composition may really crystallise or unmix. VASP then calculated the cells in r²SCAN+rVV10 at one k-point, without spin. A cell counts as relaxed if no force is over 0.15 eV/Å. A learned potential proposes how the ions follow a strain or a field, and directions in which it slides are pinned. That can leave one cell's modulus a fifth too high. The moduli are Voigt's averages, an upper bound. Neighbours are counted within 1.32 times the cation's usual distance to its three nearest anions, and their means are over the cations. The mean bond length averages each kind of bond's median. The formation energy is from the elements' crystals and molecules, whose runs had their own cutoff and k-meshes, with no correction. The electrons' responses are plain r²SCAN's. The spectrum is of independent electrons on a finer mesh, with the empty bands raised by HSE06's shift. Tauc's line is fitted where α is 30,000 to 200,000 per cm, and no gap is given where it ends well below the cells' lowest transitions. The index is at 633 nm, from ε∞ in a finite field, with that spectrum's dispersion.", "check_against_measurements": {"summary": "Against measurements on dense films and bulk glasses of oxides and oxynitrides, this method's mean error, and its root-mean-square error in a change, were: density 1% low and 5% (45 cases); Young's modulus 18% low and 21% (29 cases); index 1% high and 3% (34 cases); dielectric constant κ 3% low and 37% (76 cases); Tauc gap 13% low and 23% (31 cases, and 1 with no value). Over amorphous materials of all sorts, they were 1% high and 2% for 50 bond lengths, and 1% high and 13% for 53 coordination numbers. No formation energy or thermal conductivity was compared.", "properties": {"density": {"bar": "met", "least_change_taken_as_resolved": "12%"}, "Young's modulus": {"bar": "missed, with an error in a change of 21% (23% among films), against a bar of 11% and 64% for predicting no change", "least_change_taken_as_resolved": "26%"}, "refractive index": {"bar": "missed, with an error in a change of 4.1% among films, against a bar of 3.5% and 19% for predicting no change", "least_change_taken_as_resolved": "7%"}, "dielectric constant κ": {"bar": "missed, with an error in a change of 37% (45% among films), against a bar of 15% and 90% for predicting no change", "least_change_taken_as_resolved": "57%"}, "mean bond length": {"bar": "missed, with an error in a change of 2.7% among films, against a bar of 2% and 22% for predicting no change", "least_change_taken_as_resolved": "4%"}, "mean coordination number": {"bar": "missed, with an error in a change of 13% (15% among films), against a bar of 10% and 69% for predicting no change", "least_change_taken_as_resolved": "17%"}}}, "atoms_in_the_cell": {"Ga": 11, "Ge": 10, "In": 17, "O": 62}, "density_g_per_cm3": 5.687, "youngs_modulus_gpa": 91.683, "mean_coordination": 5.0, "mean_bond_length_angstrom": 2.005, "formation_energy_ev_per_atom": -1.838, "static_dielectric_constant": 11.918, "refractive_index": 1.939, "bulk_modulus_gpa": 83.458, "shear_modulus_gpa": 34.81, "electronic_dielectric_constant": 3.621, "hse06_gap_between_levels_at_gamma_ev": 3.03, "failures": [], "structure_from_the_learned_potential": {"cubic_cell_side_angstrom": 10.923, "positions_angstrom": {"Ga": [[1.275, 9.49, 9.729], [9.21, 10.467, 5.206], [9.13, 6.44, 0.814], [9.22, 0.562, 2.505], [2.434, 6.887, 5.014], [3.296, 8.21, 7.565], [8.587, 7.69, 3.658], [6.977, 1.363, 9.023], [5.196, 5.945, 8.742], [8.904, 4.086, 9.486], [7.882, 9.751, 0.072]], "Ge": [[4.061, 1.581, 10.47], [1.967, 0.223, 1.564], [0.715, 4.742, 6.508], [5.664, 9.07, 2.444], [3.337, 5.481, 0.46], [5.731, 6.641, 4.412], [7.901, 6.948, 9.214], [2.929, 2.047, 5.689], [8.82, 2.683, 6.695], [6.541, 0.194, 4.487]], "In": [[4.533, 3.618, 3.031], [6.397, 4.162, 0.217], [0.625, 1.02, 7.543], [0.0, 5.954, 3.127], [10.634, 8.182, 6.979], [8.571, 5.691, 6.137], [2.96, 3.767, 8.548], [0.757, 6.15, 9.87], [9.718, 1.169, 10.156], [0.62, 3.576, 1.025], [10.836, 2.336, 4.119], [6.683, 8.625, 6.925], [7.776, 3.907, 3.207], [3.958, 0.077, 7.906], [5.772, 3.15, 6.165], [2.43, 8.211, 1.9], [1.408, 10.271, 4.823]], "O": [[8.928, 5.818, 4.004], [7.099, 5.327, 9.366], [3.917, 3.363, 4.936], [5.303, 0.698, 9.513], [3.569, 0.773, 1.021], [0.435, 8.024, 8.994], [9.214, 2.396, 2.701], [2.339, 10.113, 2.966], [4.897, 5.726, 10.649], [10.914, 5.696, 0.961], [6.241, 7.576, 8.718], [8.586, 7.584, 7.672], [4.89, 4.27, 7.85], [6.47, 9.885, 1.175], [1.963, 5.2, 5.389], [9.256, 10.79, 0.838], [10.286, 3.167, 10.386], [3.27, 4.932, 2.094], [7.279, 10.379, 5.974], [7.977, 5.103, 1.328], [4.417, 1.59, 6.605], [2.366, 6.952, 0.221], [1.542, 9.674, 0.62], [4.441, 8.0, 1.934], [9.266, 1.451, 5.458], [0.369, 0.082, 9.358], [4.188, 7.27, 4.76], [10.546, 0.014, 3.755], [3.526, 6.553, 8.191], [6.716, 6.772, 5.874], [7.751, 3.797, 5.471], [1.438, 7.38, 3.521], [1.929, 8.287, 6.173], [9.224, 8.538, 5.126], [4.55, 3.203, 10.668], [10.469, 3.619, 5.795], [4.709, 9.273, 6.965], [2.292, 0.312, 6.498], [6.208, 1.859, 4.437], [5.253, 10.131, 3.789], [6.707, 7.795, 3.353], [7.182, 2.054, 7.35], [10.599, 6.232, 6.29], [9.622, 7.63, 2.179], [10.73, 10.203, 6.406], [7.69, 2.712, 10.106], [0.797, 1.476, 1.44], [2.151, 4.42, 10.516], [1.112, 4.879, 8.219], [1.849, 2.875, 6.883], [0.59, 3.996, 3.032], [5.93, 5.038, 3.844], [8.001, 10.806, 9.465], [8.223, 7.921, 10.695], [9.447, 5.924, 9.806], [9.768, 1.87, 8.046], [8.88, 4.257, 7.672], [2.87, 9.486, 8.862], [7.975, 10.591, 3.547], [6.198, 3.106, 2.0], [1.881, 1.551, 4.34], [2.839, 1.669, 9.187]]}}, "structure_relaxed_by_dft": {"cubic_cell_side_angstrom": 10.902, "positions_angstrom": {"Ga": [[1.265, 9.489, 9.723], [9.186, 10.452, 5.2], [9.122, 6.443, 0.816], [9.211, 0.546, 2.485], [2.429, 6.866, 5.019], [3.277, 8.186, 7.566], [8.562, 7.705, 3.644], [6.958, 1.347, 8.981], [5.18, 5.941, 8.74], [8.906, 4.081, 9.459], [7.846, 9.732, 0.045]], "Ge": [[4.063, 1.572, 10.455], [1.97, 0.239, 1.598], [0.712, 4.725, 6.504], [5.64, 9.059, 2.425], [3.347, 5.463, 0.485], [5.709, 6.612, 4.381], [7.892, 6.927, 9.198], [2.927, 2.038, 5.682], [8.807, 2.692, 6.663], [6.515, 0.208, 4.469]], "In": [[4.551, 3.505, 3.021], [6.401, 4.149, 0.212], [0.63, 1.029, 7.536], [10.893, 5.948, 3.14], [10.607, 8.171, 6.986], [8.555, 5.695, 6.11], [2.963, 3.752, 8.544], [0.77, 6.141, 9.859], [9.674, 1.186, 10.127], [0.643, 3.577, 1.036], [10.824, 2.322, 4.098], [6.677, 8.61, 6.91], [7.774, 3.902, 3.184], [3.961, 0.067, 7.886], [5.756, 3.175, 6.15], [2.416, 8.195, 1.91], [1.407, 10.223, 4.829]], "O": [[8.897, 5.823, 3.982], [7.089, 5.299, 9.345], [3.905, 3.36, 4.927], [5.296, 0.66, 9.511], [3.568, 0.847, 1.077], [0.427, 8.016, 8.992], [9.199, 2.387, 2.682], [2.363, 10.092, 2.985], [4.908, 5.723, 10.65], [0.002, 5.693, 0.974], [6.229, 7.561, 8.701], [8.571, 7.574, 7.655], [4.874, 4.282, 7.818], [6.432, 9.892, 1.152], [1.984, 5.175, 5.402], [9.227, 10.764, 0.81], [10.283, 3.171, 10.378], [3.293, 4.865, 2.105], [7.247, 10.375, 5.964], [7.976, 5.089, 1.321], [4.417, 1.606, 6.622], [2.365, 6.933, 0.243], [1.551, 9.676, 0.635], [4.425, 7.974, 1.916], [9.24, 1.449, 5.427], [0.362, 0.106, 9.353], [4.178, 7.268, 4.746], [10.531, 10.888, 3.745], [3.483, 6.529, 8.221], [6.694, 6.754, 5.85], [7.735, 3.795, 5.439], [1.424, 7.376, 3.534], [1.912, 8.273, 6.176], [9.184, 8.522, 5.142], [4.573, 3.201, 10.576], [10.446, 3.603, 5.776], [4.698, 9.238, 6.945], [2.298, 0.305, 6.482], [6.161, 1.876, 4.407], [5.22, 10.133, 3.766], [6.683, 7.786, 3.331], [7.164, 2.066, 7.319], [10.59, 6.227, 6.257], [9.614, 7.656, 2.171], [10.706, 10.193, 6.411], [7.697, 2.68, 10.08], [0.782, 1.481, 1.478], [2.163, 4.398, 10.509], [1.094, 4.86, 8.221], [1.839, 2.868, 6.878], [0.587, 3.995, 3.042], [5.909, 5.011, 3.795], [7.981, 10.748, 9.389], [8.193, 7.904, 10.682], [9.441, 5.924, 9.786], [9.749, 1.885, 8.023], [8.867, 4.272, 7.643], [2.866, 9.473, 8.858], [7.949, 10.563, 3.531], [6.218, 3.053, 1.965], [1.885, 1.543, 4.322], [2.826, 1.649, 9.181]]}}, "run_times": ["melt and quench on the learned potential PET-MAD-S 1.6 (with VASP's single points, to correct its pressure), 6 runs (100 to 103 atoms): 2,667 to 5,198 s each on 16 vCPUs (AMD EPYC, Intel Xeon).", "r²SCAN+rVV10 relaxation in VASP, 6 runs (100 to 103 atoms): 928 to 9,977 s each on 16 vCPUs (AMD EPYC).", "r²SCAN response to a field in VASP, 4 runs (100 to 103 atoms): 2,188 to 3,995 s each on 16 vCPUs (AMD EPYC, Intel Xeon).", "r²SCAN+rVV10 force constants in VASP, 4 runs (100 to 103 atoms): 1,506 to 2,452 s each on 16 vCPUs (AMD EPYC, Intel Xeon).", "r²SCAN+rVV10 elastic constants in VASP, 6 runs (100 to 103 atoms): 2,575 to 3,350 s each on 16 vCPUs (AMD EPYC, Intel Xeon).", "HSE06 levels in VASP, 4 runs (100 to 103 atoms): 268 to 389 s each on 16 vCPUs (AMD EPYC, Intel Xeon).", "r²SCAN optical spectrum in VASP, 4 runs (100 to 103 atoms): 1,466 to 2,544 s each on 16 vCPUs (AMD EPYC, Intel Xeon)."]}